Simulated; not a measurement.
{"formula": "AgIn3P2Te2", "space_group": "P-4m2", "property": "shifts of the vibrations at Γ with pressure", "method": {"name": "harmonic modes at Γ, from force constants by displacements in r²SCAN+rVV10, in cells with 1% less and more volume, with the shape and atoms relaxed", "program": "The DFT code, with our own scripts for the modes and their slopes", "known_error": "In our tests on 14 insulators without moments, half of 62 measured slopes, all under 10 cm⁻¹ per GPa, were met within 0.4, and nine in ten within 1.1."}, "notes": ["A Grüneisen parameter is −d ln ν/d ln V, and a slope is that times the frequency over the bulk modulus, both at zero pressure and 0 K.", "Under 50 cm⁻¹ neither a Grüneisen parameter nor a slope counts as a value, since a small error in the forces can change them much.", "In our tests, two codes' Grüneisen parameters differed by up to 0.15 for lines above 170 cm⁻¹, and mostly by up to 0.4 for those from 90 to 150, and none under 90 was compared. For a line near 90 cm⁻¹ that pressure softens fast, they were −5.9 and −4.4.", "Polar modes are taken at their transverse frequencies.", "The values leave out spin–orbit coupling.", "The remaining notes are on the crystal's structure and ground state.", "The ground state's two gaps alone don't show whether spin–orbit coupling has inverted the bands.", "r²SCAN+rVV10 puts Cu's and Ag's filled d levels too high, so such a compound's gap is typically 0.6 to 1.1 eV too narrow, and can close.", "With spin–orbit coupling a gap in r²SCAN+rVV10 is usually too narrow, unless the bands are inverted, so it needn't be nearer the real one than the gap without."], "structure": {"cell": {"a": 4.301, "c": 12.629}, "sites": [["Ag", "1a", 0, 0, 0], ["In", "1d", 0, 0, 0.5], ["In", "2f", 0.5, 0.5, 0.2755], ["P", "2g", 0, 0.5, 0.3877], ["Te", "2g", 0, 0.5, 0.8642]], "relaxed_in": "r²SCAN+rVV10", "starting_structure": "a calculated one, made by putting other elements into a structure from the Materials Project or the Crystallography Open Database and relaxing it with the learned potential PET-OMat"}, "values": {"highest_mode_slope_cm-1_per_GPa": 6.2, "highest_mode_gruneisen_parameter": 1.13, "least_gruneisen_parameter_of_modes_from_50_cm-1": -0.8, "modes": [{"frequency_cm-1": 23, "symmetry": "E", "allowed_in": "Raman and infrared", "gruneisen_parameter": null, "slope_cm-1_per_GPa": null, "kinetic_energy_and_motion": "Ag 41%, Te 36%, In 20%"}, {"frequency_cm-1": 46, "symmetry": "E", "allowed_in": "Raman and infrared", "gruneisen_parameter": null, "slope_cm-1_per_GPa": null, "kinetic_energy_and_motion": "In 70%, Te 22%"}, {"frequency_cm-1": 64, "symmetry": "E", "allowed_in": "Raman and infrared", "gruneisen_parameter": -0.8, "slope_cm-1_per_GPa": -0.9, "kinetic_energy_and_motion": "In 84%"}, {"frequency_cm-1": 86, "symmetry": "A1", "allowed_in": "Raman", "gruneisen_parameter": 1.8, "slope_cm-1_per_GPa": 2.7, "kinetic_energy_and_motion": "Te 51%, In 46%"}, {"frequency_cm-1": 97, "symmetry": "B2", "allowed_in": "Raman and infrared", "gruneisen_parameter": 1.6, "slope_cm-1_per_GPa": 2.8, "kinetic_energy_and_motion": "Ag 49%, In 37%"}, {"frequency_cm-1": 132, "symmetry": "E", "allowed_in": "Raman and infrared", "gruneisen_parameter": 2.5, "slope_cm-1_per_GPa": 6.0, "kinetic_energy_and_motion": "Te 55%, Ag 44%; stretches Ag–Te"}, {"frequency_cm-1": 135, "symmetry": "B2", "allowed_in": "Raman and infrared", "gruneisen_parameter": 2.0, "slope_cm-1_per_GPa": 4.7, "kinetic_energy_and_motion": "Ag 36%, In 32%, Te 31%; stretches Ag–Te"}, {"frequency_cm-1": 165, "symmetry": "E", "allowed_in": "Raman and infrared", "gruneisen_parameter": 1.5, "slope_cm-1_per_GPa": 4.3, "kinetic_energy_and_motion": "In 50%, Te 50%"}, {"frequency_cm-1": 180, "symmetry": "A1", "allowed_in": "Raman", "gruneisen_parameter": 1.28, "slope_cm-1_per_GPa": 4.1, "kinetic_energy_and_motion": "Te 49%, In 46%"}, {"frequency_cm-1": 184, "symmetry": "B2", "allowed_in": "Raman and infrared", "gruneisen_parameter": 1.24, "slope_cm-1_per_GPa": 4.1, "kinetic_energy_and_motion": "In 69%, Te 29%"}, {"frequency_cm-1": 294, "symmetry": "E", "allowed_in": "Raman and infrared", "gruneisen_parameter": 1.37, "slope_cm-1_per_GPa": 7.2, "kinetic_energy_and_motion": "P 82%, In 18%; stretches In–P"}, {"frequency_cm-1": 300, "symmetry": "B2", "allowed_in": "Raman and infrared", "gruneisen_parameter": 1.08, "slope_cm-1_per_GPa": 5.8, "kinetic_energy_and_motion": "P 83%, In 17%; stretches In–P"}, {"frequency_cm-1": 305, "symmetry": "E", "allowed_in": "Raman and infrared", "gruneisen_parameter": 1.42, "slope_cm-1_per_GPa": 7.7, "kinetic_energy_and_motion": "P 87%; stretches In–P"}, {"frequency_cm-1": 310, "symmetry": "A1", "allowed_in": "Raman", "gruneisen_parameter": 1.13, "slope_cm-1_per_GPa": 6.2, "kinetic_energy_and_motion": "P 91%; stretches In–P"}], "bulk_modulus_GPa": 56, "percent_change_of_axes_for_1_percent_of_volume": {"a": 0.34, "c": 0.31}}, "ground_state": {"method": "r²SCAN+rVV10", "program": "dft", "energy_above_hull_meV_per_atom": 25, "magnetic_order": "none"}, "notes_on_the_results": {"notes": ["A separate calculation of its harmonic spectrum, by frozen waves, found no imaginary mode at its own wavevectors."]}, "run_times": {"this_property": ["r²SCAN+rVV10 relaxation in a fixed cell, 5 runs (8 atoms, 144 k-points): from 8 s (1 step) to 15 s (4 steps) on 16 vCPUs (AMD EPYC), summing to 53 s.", "r²SCAN+rVV10 finite-difference Γ-point phonons with their ground state, 4 runs (8 atoms): from 63 s (144 k-points) to 3.9 min (726 k-points) on 16 vCPUs (AMD EPYC), summing to 12 min.", "Together these used 3.4 vCPU-hours."]}}